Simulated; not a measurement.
{"formula": "Mn5Ge3", "space_group": "P6_3/mcm", "property": "thermal expansion", "method": {"name": "the quasi-harmonic approximation to first order (Grüneisen's relation), by finite displacements in r²SCAN", "program": "The DFT code for the forces and stresses, with our own scripts for the phonons and their sums", "known_error": "In our test of r²SCAN on 24 metals, mostly elements, the mean coefficient near 300 K was typically 10% from the measured one, and nine in ten were within 27%, while along an axis r²SCAN and PBEsol differed by up to 7 × 10⁻⁶/K in seven metals, and by 17 in a layered one."}, "notes": ["The phonons are frozen waves at one special wavevector, in a supercell of 64 atoms, with the crystal pulled and pushed by up to 0.8%.", "The modes and the stiffness are kept as at 0 K, so above 300 K a real crystal's coefficient usually rises further than these do.", "The full quasi-harmonic approximation, which lets the crystal soften as it swells, is no surer than the first order. Here the full approximation takes each frequency as a straight line in the strain. In our test on seven cubic crystals, a fifth to a third of its rise over the first-order value came from that simplification.", "In our test, a finer set of wavevectors typically moved the Grüneisen parameter of a group of modes by under 0.1, but by up to 0.4, and its mean frequency by up to 6%.", "The listed modes are at the volume of 0 K, and their Grüneisen parameters are for pressure from all sides. A single mode's is less sure than a group's, above all at a low frequency.", "In a metal the axes are much less sure than their mean.", "Left out are defects, melting and other changes of phase, and any anharmonicity beyond the modes' shift with strain.", "The spins are held in their order of 0 K at every temperature, so the change of volume as that order is lost, as in Invar, is left out too, as is their heat capacity.", "Heat's excitation of an ion's low-lying d or f levels isn't calculated, so where such levels are unequally filled the axes can be far off.", "In our test of r²SCAN on magnetic metals, the mean coefficient was 1% too high for Fe, 18% too high for Co, 19% too low for Ni (against values from memory), and 2.4 times the measured one for Cr, which is near its Néel point.", "A mean coefficient is over the directions, and at one temperature unless a range is named. The bulk moduli are Reuss's bound. Those at 0 and 300 K are the static lattice's at those temperatures' volumes, so they have only the softening that comes from swelling. The modes are grouped by frequency, and their Grüneisen parameters are weighted by heat capacity. Those, the thermal pressures and any compliances are at the volume of 0 K with zero-point motion, and the mean coefficient is the thermal pressure over three times the modulus there.", "Wavevectors q are in the reciprocal axes of the conventional cell.", "The remaining notes are on the crystal's structure and ground state.", "r²SCAN can give a metal moments that are too large, or that the real one lacks, and can choose the wrong order.", "r²SCAN's large moments on Mn made several metals' volumes over 5% too large in our tests."], "caution": "Some of these results are doubtful; see the notes after them.", "structure": {"cell": {"a": 7.19, "c": 5.002}, "sites": [["Mn", "4d", "1/3", "2/3", 0], ["Mn", "6g", 0.2413, 0, 0.25], ["Ge", "6g", 0.6052, 0, 0.25]], "relaxed_in": "r²SCAN", "starting_structure": "a calculated one from the Materials Project"}, "values": {"mean_linear_expansion_at_300_K_1e-6_per_K": 18.7, "expansion_by_axis_at_300_K_1e-6_per_K": {"a": 14.6, "b": 14.6, "c": 27}, "thermal_pressure_by_axis_at_300_K_MPa_per_K": {"a": 4.6, "b": 4.6, "c": 6.7}, "compliances_at_0_K_per_TPa": {"S11 + S12": 3.64, "S13": -0.31, "S33": 4.46}, "mean_linear_expansion_by_temperature_1e-6_per_K": {"100 K": 11.8, "200 K": 17.2, "300 K": 18.7, "400 K": 19.4, "500 K": 19.7, "700 K": null, "1000 K": null, "1300 K": null}, "mean_linear_expansion_from_300_to_1000_K_1e-6_per_K": null, "fully_quasi_harmonic_expansion_at_300_K_1e-6_per_K": 22, "electrons_part_of_expansion_1e-6_per_K": 0.3, "mean_gruneisen_parameter_at_300_K": 1.93, "mean_frequency_by_third_of_the_modes_cm-1": {"lowest": 107, "middle": 172, "highest": 262}, "gruneisen_parameter_by_third_of_the_modes": {"lowest": 1.8, "middle": 2.1, "highest": 1.9}, "part_of_mean_expansion_by_third_of_the_modes_1e-6_per_K": {"lowest": 6.0, "middle": 6.8, "highest": 5.6}, "thermal_pressure_at_300_K_MPa_per_K": 5.3, "zero_point_swelling_percent_of_volume": 0.76, "volume_at_300_K_Å3_per_atom": 14.27, "density_at_300_K_g_per_cm3": 7.17, "static_bulk_modulus_GPa": 100, "bulk_modulus_at_0_K_GPa": 95, "bulk_modulus_at_300_K_GPa": 87, "heat_capacity_at_constant_pressure_at_300_K_J_per_K_mol_atoms": 24.3, "specific_heat_at_300_K_J_per_g_K": 0.395, "electrons_part_of_heat_capacity_J_per_K_mol_atoms": 0.3, "calculated_wavevectors": [{"at": "q = (0, 0, 1/4)", "modes_as_cm-1_and_gruneisen_parameter": [[45, 1.2], [45, 1.2], [83, 3.0], [88, 2.6], [88, 2.6], [111, 1.5], [111, 1.5], [113, 1.5], [113, 1.5], [119, 1.3], [125, 1.9], [129, 1.4], [132, 2.3], [132, 2.3], [136, 2.0], [144, 1.3], [147, 2.5], [147, 2.5], [153, 1.9], [153, 1.9], [154, 2.6], [154, 2.6], [155, 1.2], [170, 1.88], [170, 1.88], [172, 2.55], [178, 1.82], [178, 1.82], [196, 2.16], [207, 1.93], [207, 1.93], [210, 2.14], [223, 2.11], [225, 1.88], [233, 1.96], [233, 1.96], [250, 1.85], [250, 1.85], [259, 1.88], [259, 1.88], [262, 1.54], [274, 1.79], [274, 1.66], [274, 1.66], [276, 1.64], [276, 1.64], [308, 2.56], [318, 2.13]]}]}, "ground_state": {"method": "r²SCAN", "program": "dft", "energy_above_hull_meV_per_atom": 0, "magnetic_order": "ferromagnetic"}, "notes_on_the_results": {"notes": ["The wavevectors were chosen by the learned potential PET-OMat, which gives 16.7 × 10⁻⁶/K for the mean coefficient at 300 K, on a structure that the potential relaxed and DFT didn't. In our tests such a set typically missed a denser one's mean coefficient by 1%, and one time in ten by 4%, and an axis by three times as much.", "By 700 K its length along an axis has changed by over 1.7%, beyond which this first-order theory isn't trusted. At face value, and if the crystal stays solid, its mean coefficients in 10⁻⁶/K are 20.2 at 700 K, 20.5 at 1000 K, 20.9 at 1300 K and an average of 20.0 from 300 to 1000 K, none of which is counted as a result.", "No mode at these wavevectors has a negative Grüneisen parameter.", "In DFT the crystal has no imaginary mode at the wavevectors that were calculated for these numbers, near the volume that zero-point motion gives it. The electrons are smeared by 0.25 eV, which can hide an instability that comes from states near the Fermi level. The crystal is stable throughout the zone in the learned potential PET-OMat, on a structure that the potential relaxed and DFT didn't.", "A separate calculation of its harmonic spectrum, by frozen waves, found no imaginary mode at its own wavevectors."]}, "run_times": {"this_property": ["The learned potential PET-OMat, relaxation, and quasi-harmonic phonons in supercells (16-atom unit cell): 2.3 min on 4 vCPUs (Intel Xeon).", "r²SCAN single point, 14 runs (16 atoms, 216 k-points, spin-polarised): 38 to 51 s each on 4 vCPUs (AMD EPYC), summing to 11 min.", "r²SCAN single point, 12 runs (64 atoms, 40 k-points, spin-polarised): 3.9 to 5.4 min each on 16 vCPUs (AMD EPYC), summing to 57 min.", "Together these used 16 vCPU-hours."]}}